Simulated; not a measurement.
{"material": "amorphous Hf₇₂Sr₁₈Mg₁₀ oxide", "family": "amorphous high-κ oxides", "design": {"base": "Hf", "second": "Sr", "second_percent": 18, "third": "Mg", "third_percent": 10, "fourth": null, "fourth_percent": 0, "nitrogen": 0}, "nominal_atomic_percent": {"Hf": 26.47, "Mg": 3.68, "O": 63.24, "Sr": 6.62}, "method": "One cell of this glass, which learned potentials quenched from the melt and DFT then relaxed. One cell's values scatter about the glass's. Springs kept the hot anions from pairing. So fast a quench leaves more disorder than a real glass has, and the composition may really crystallise or unmix. VASP then calculated the cells in r²SCAN+rVV10 at one k-point, without spin. A cell counts as relaxed if no force is over 0.15 eV/Å. A learned potential proposes how the ions follow a strain or a field, and directions in which it slides are pinned. That can leave one cell's modulus a fifth too high. The moduli are Voigt's averages, an upper bound. Neighbours are counted within 1.32 times the cation's usual distance to its three nearest anions, and their means are over the cations. The mean bond length averages each kind of bond's median. The formation energy is from the elements' crystals and molecules, whose runs had their own cutoff and k-meshes, with no correction. The electrons' responses are plain r²SCAN's. The spectrum is of independent electrons on a finer mesh, with the empty bands raised by HSE06's shift. Tauc's line is fitted where α is 30,000 to 200,000 per cm, and no gap is given where it ends well below the cells' lowest transitions. The index is at 633 nm, from ε∞ in a finite field, with that spectrum's dispersion.", "check_against_measurements": {"summary": "Against measurements on dense films and bulk glasses of oxides and oxynitrides, this method's mean error, and its root-mean-square error in a change, were: density 1% low and 5% (45 cases); Young's modulus 18% low and 21% (29 cases); index 1% high and 3% (34 cases); dielectric constant κ 3% low and 37% (76 cases); Tauc gap 13% low and 23% (31 cases, and 1 with no value). Over amorphous materials of all sorts, they were 1% high and 2% for 50 bond lengths, and 1% high and 13% for 53 coordination numbers. No formation energy or thermal conductivity was compared.", "properties": {"density": {"bar": "met", "least_change_taken_as_resolved": "12%"}, "Young's modulus": {"bar": "missed, with an error in a change of 21% (23% among films), against a bar of 11% and 64% for predicting no change", "least_change_taken_as_resolved": "26%"}, "refractive index": {"bar": "missed, with an error in a change of 4.1% among films, against a bar of 3.5% and 19% for predicting no change", "least_change_taken_as_resolved": "7%"}, "dielectric constant κ": {"bar": "missed, with an error in a change of 37% (45% among films), against a bar of 15% and 90% for predicting no change", "least_change_taken_as_resolved": "57%"}, "Tauc gap": {"bar": "missed, with an error in a change of 23%, against a bar of 9% and 39% for predicting no change", "least_change_taken_as_resolved": "26%"}, "mean bond length": {"bar": "missed, with an error in a change of 2.7% among films, against a bar of 2% and 22% for predicting no change", "least_change_taken_as_resolved": "4%"}, "mean coordination number": {"bar": "missed, with an error in a change of 13% (15% among films), against a bar of 10% and 69% for predicting no change", "least_change_taken_as_resolved": "17%"}}}, "atoms_in_the_cell": {"Hf": 27, "Mg": 3, "O": 64, "Sr": 7}, "density_g_per_cm3": 8.164, "youngs_modulus_gpa": 114.274, "mean_coordination": 6.243, "mean_bond_length_angstrom": 2.194, "formation_energy_ev_per_atom": -3.63, "bulk_modulus_gpa": 110.334, "shear_modulus_gpa": 43.045, "failures": [], "structure_from_the_learned_potential": {"cubic_cell_side_angstrom": 11.057, "positions_angstrom": {"Hf": [[3.166, 2.608, 10.405], [8.856, 0.945, 1.47], [10.328, 9.694, 3.133], [5.751, 5.795, 0.619], [2.334, 5.594, 0.465], [0.991, 1.505, 5.276], [1.833, 10.997, 1.042], [0.63, 3.889, 8.422], [3.937, 0.963, 4.082], [0.279, 6.416, 2.912], [1.851, 6.047, 6.125], [2.122, 9.403, 6.188], [4.998, 10.804, 0.689], [10.951, 8.445, 0.222], [0.449, 2.674, 2.194], [4.07, 2.756, 7.227], [7.104, 9.833, 4.023], [5.61, 2.937, 1.746], [7.653, 8.358, 1.229], [10.667, 6.999, 8.143], [7.599, 7.369, 9.195], [7.198, 4.654, 7.164], [8.768, 1.448, 8.496], [0.993, 0.644, 8.96], [10.333, 4.272, 5.127], [5.54, 10.314, 8.106], [9.902, 10.299, 6.54]], "Mg": [[6.216, 2.956, 9.777], [8.743, 10.131, 9.925], [7.057, 7.884, 6.294]], "O": [[10.093, 7.056, 1.373], [0.733, 4.612, 1.578], [0.858, 10.134, 10.41], [7.635, 6.564, 0.118], [10.123, 10.78, 8.582], [4.973, 2.648, 3.665], [6.429, 10.009, 1.894], [7.291, 8.975, 10.415], [7.179, 1.837, 2.18], [5.97, 7.391, 1.836], [1.976, 2.086, 3.544], [4.917, 1.077, 7.773], [9.34, 9.78, 0.941], [0.518, 3.052, 6.47], [6.063, 8.278, 4.573], [2.783, 10.354, 4.571], [9.235, 1.163, 6.528], [3.581, 9.468, 7.495], [2.742, 7.63, 5.384], [9.701, 5.359, 3.554], [5.125, 1.764, 0.018], [6.675, 3.992, 0.299], [8.67, 6.927, 7.497], [5.728, 0.153, 4.606], [2.206, 2.339, 8.48], [7.461, 10.941, 8.304], [4.476, 3.575, 9.081], [1.576, 2.015, 0.659], [8.443, 4.116, 5.697], [1.745, 6.752, 8.012], [3.746, 0.705, 2.056], [10.439, 5.249, 9.239], [10.707, 2.254, 9.069], [1.301, 7.164, 10.736], [5.671, 4.897, 2.468], [4.086, 6.436, 10.696], [5.834, 3.388, 6.509], [11.023, 10.694, 4.856], [3.72, 3.956, 0.945], [3.422, 9.575, 0.98], [1.11, 5.164, 4.424], [8.467, 0.941, 10.551], [6.585, 5.65, 8.95], [10.582, 2.543, 4.131], [2.395, 6.458, 2.333], [1.885, 4.29, 9.995], [8.24, 9.484, 5.781], [10.984, 5.469, 6.744], [0.868, 9.261, 1.842], [6.205, 8.28, 8.001], [8.469, 8.485, 3.109], [5.002, 10.084, 9.92], [0.024, 8.021, 4.006], [1.177, 0.148, 7.025], [9.691, 8.113, 9.62], [3.036, 1.818, 5.738], [3.205, 4.696, 6.494], [11.026, 0.535, 2.054], [2.753, 0.544, 10.213], [7.74, 3.124, 8.57], [6.317, 6.071, 6.14], [8.71, 0.027, 3.388], [9.679, 2.727, 1.404], [0.183, 8.667, 6.946]], "Sr": [[7.413, 2.01, 4.793], [9.347, 4.793, 0.302], [3.853, 8.307, 3.163], [3.008, 8.667, 9.815], [4.459, 6.247, 8.044], [3.356, 4.407, 3.644], [7.257, 6.149, 3.849]]}}, "structure_relaxed_by_dft": {"cubic_cell_side_angstrom": 10.992, "positions_angstrom": {"Hf": [[3.172, 2.578, 10.335], [8.779, 0.847, 1.454], [10.346, 9.621, 3.119], [5.711, 5.706, 0.659], [2.351, 5.58, 0.459], [0.928, 1.596, 5.295], [1.844, 10.98, 1.043], [0.729, 3.936, 8.428], [3.934, 0.964, 4.087], [0.25, 6.348, 2.788], [1.674, 5.911, 5.928], [2.158, 9.355, 6.195], [5.253, 10.912, 0.827], [10.892, 8.419, 0.117], [0.396, 2.652, 2.197], [4.026, 2.82, 7.152], [7.121, 9.752, 4.017], [5.469, 2.851, 1.751], [7.74, 8.192, 1.287], [10.449, 6.86, 7.95], [7.46, 7.32, 9.214], [7.187, 4.748, 7.198], [8.794, 1.499, 8.489], [1.0, 0.647, 8.91], [10.142, 4.316, 4.999], [5.511, 10.317, 8.107], [9.94, 10.245, 6.526]], "Mg": [[6.16, 3.121, 9.694], [8.647, 10.054, 9.812], [7.001, 7.844, 6.3]], "O": [[9.97, 7.072, 1.291], [0.661, 4.597, 1.479], [0.875, 10.098, 10.368], [7.604, 6.454, 0.117], [10.094, 10.693, 8.541], [5.102, 2.621, 3.792], [6.471, 9.759, 1.996], [7.235, 8.905, 10.448], [6.814, 1.342, 1.769], [6.033, 7.235, 1.904], [1.9, 1.877, 3.475], [4.797, 1.025, 7.492], [9.303, 9.715, 0.923], [0.521, 3.352, 6.42], [6.068, 8.201, 4.589], [2.949, 10.201, 4.569], [9.364, 1.207, 6.506], [3.512, 9.339, 7.619], [2.75, 7.506, 5.558], [9.57, 5.299, 3.363], [5.082, 1.843, 10.853], [6.678, 3.917, 0.396], [8.41, 6.74, 7.473], [5.72, 0.106, 4.591], [2.208, 2.335, 8.4], [7.428, 10.951, 8.228], [4.385, 3.631, 8.99], [1.601, 2.034, 0.7], [8.274, 4.163, 5.598], [1.412, 5.962, 7.927], [3.998, 1.07, 2.026], [10.151, 5.093, 8.964], [10.688, 2.236, 9.063], [1.311, 7.129, 10.573], [5.598, 4.805, 2.511], [4.07, 6.474, 10.689], [5.845, 3.397, 6.594], [0.069, 10.611, 4.824], [3.753, 3.97, 0.932], [3.549, 9.763, 1.196], [1.082, 4.998, 4.22], [8.515, 0.924, 10.453], [6.393, 5.605, 8.981], [10.499, 2.526, 4.126], [2.375, 6.425, 2.312], [1.853, 4.225, 10.043], [8.277, 9.408, 5.82], [10.573, 5.953, 6.144], [0.897, 9.191, 1.767], [6.122, 8.289, 7.991], [8.541, 8.41, 3.166], [5.082, 10.226, 9.969], [0.162, 7.941, 3.949], [1.191, 0.182, 6.961], [9.568, 8.056, 9.472], [2.957, 1.915, 5.637], [3.201, 4.663, 6.265], [10.948, 0.527, 1.992], [2.722, 0.545, 10.142], [7.744, 3.167, 8.546], [6.144, 6.049, 6.156], [8.692, 0.043, 3.399], [9.491, 2.679, 1.534], [0.309, 8.585, 7.011]], "Sr": [[7.279, 1.962, 5.05], [9.245, 4.656, 0.241], [3.917, 8.241, 3.187], [3.167, 8.735, 10.012], [4.335, 6.339, 7.807], [3.44, 4.381, 3.719], [7.172, 6.019, 3.891]]}}, "run_times": ["melt and quench on the learned potential PET-MAD-S 1.6 (with VASP's single points, to correct its pressure), 6 runs (98 to 103 atoms): 6,300 to 7,279 s each on 4 vCPUs (AMD EPYC, Intel Xeon).", "r²SCAN+rVV10 relaxation in VASP, 6 runs (98 to 103 atoms): 279 to 2,348 s each on 16 vCPUs (AMD EPYC, Intel Xeon).", "r²SCAN response to a field in VASP, 4 runs (98 to 103 atoms): 1,001 to 2,096 s each on 16 vCPUs (AMD EPYC, Intel Xeon).", "r²SCAN+rVV10 force constants in VASP, 4 runs (98 to 103 atoms): 573 to 1,293 s each on 16 vCPUs (AMD EPYC, Intel Xeon).", "r²SCAN+rVV10 elastic constants in VASP, 6 runs (98 to 103 atoms): 918 to 2,451 s each on 16 vCPUs (AMD EPYC, Intel Xeon).", "HSE06 levels in VASP, 4 runs (98 to 103 atoms): 235 to 294 s each on 16 vCPUs (AMD EPYC, Intel Xeon).", "r²SCAN optical spectrum in VASP, 4 runs (98 to 103 atoms): 636 to 1,238 s each on 16 vCPUs (AMD EPYC, Intel Xeon)."]}